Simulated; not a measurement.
{"material": "perovskite BaTiO₃ with 1 Mg for Ti and 2 Nb for Ti in 8 formula units, in the lowest arrangement found, stress-free", "wanted": "its permittivity, soft modes and gap, as a capacitor's dielectric", "series": ["perovskite ATiO₃ with 1 Mg for Ti and 2 Nb for Ti in 8 formula units, in the lowest arrangement found, stress-free: A changes", "perovskite BaTiO₃ with 1 Mg for Ti in 8 formula units, made neutral, in the lowest arrangement found, stress-free: what makes it neutral changes", "perovskite BaTiO₃ with 1 M for Ti and 2 Nb for Ti in 8 formula units, in the lowest arrangement found, stress-free: M changes", "perovskite BaTiO₃ with 1 Mg for Ti and 2 M for Ti in 8 formula units, in the lowest arrangement found, stress-free: M changes", "perovskite BaMO₃ with 1 Mg for M and 2 Nb for M in 8 formula units, in the lowest arrangement found, stress-free: M changes"], "method": "Plane-wave PAW DFT in VASP 6.6.1 (a patched build, r10), at 0 K and without spin, in a neutral periodic cell, Ba₈Ti₅MgNb₂O₂₄. It has a cutoff of 600 eV, mostly the GW potentials, a correction for Pulay stress, and 8 k-points, moved a quarter of a step off Γ. The learned potential PET-MAD relaxed all 6 distinct arrangements of the added and missing atoms. It then searched for distortions from 190 shaken starts, and PBEsol relaxed its lowest 7 minima and went on from the lowest. The arrangements had two searches, of which the second and longer favoured symmetric ones, and replaced the first only if PBEsol put it 3 meV per formula unit lower. As the cell repeats, its added Mg and Nb atoms form endless sheets of sites under 4 Å apart. Each functional relaxed the atoms and the lattice itself, and went on downhill wherever a vibration at Γ was unstable, alone or with a strain, whose stiffness was taken from the learned potential. So only distortions with this cell's period were tried. Force constants are by central differences: along all 117 directions in PBEsol, and along the soft and polar ones (15 in r²SCAN+rVV10 and 22 in the LDA) in the others, with PBEsol's between the rest. Optical permittivities and Born charges are by perturbation theory, which VASP doesn't have for meta-GGAs. So each permittivity that is labelled r²SCAN+rVV10 has that functional's structure and forces, but PBEsol's optical part and Born charges on that structure. For fields of 1 MV/cm, the atoms are relaxed at fixed strain under the field's forces on their zero-field Born charges, with the symmetry that the field leaves. Gaps are on a finer mesh through Γ. A hybrid's is for the r²SCAN+rVV10 structure, as PBEsol's gap there plus the hybrid's change from it on a coarse mesh. The dielectric-dependent hybrid is PBE0 with its share of exact exchange set to 1 over PBEsol's mean optical permittivity there.", "definitions": "Permittivities are relative and at fixed strain, for one domain with classical ions at 0 K, and have no part from moving walls, hopping defects or carriers. a, b and c are the conventional axes of the ideal perovskite structure, as this cell deforms them. Where it shears them, values along a, b and c are along the three perpendicular directions that lie nearest to them. A mean is a third of the trace. A numerical range is for every force constant being 0.1 eV/Å² stiffer or softer, and a permittivity is given as over a value where a direction that carries a dipole is too flat to resolve. The permittivity between two fields is the change in electric displacement over the change in field, each applied to the relaxed cell. An axis's soft mode is the lowest transverse vibration that gives at least a tenth of the ions' permittivity along it, or else the one that gives most. Where several give about a tenth, a slight change in the forces can change which that is. A negative frequency is an imaginary one. A polar distortion is one that allows a polarisation which the ions on their ideal sites wouldn't, and may be only a dopant's off-centring. Shifts are from the nearest ideal sites, less the anions' mean shift. Their polarisation has no part from the electrons, and includes that of the atoms that move around a dopant or vacancy, which isn't ferroelectricity. Space groups hold within 0.012 Å, and coordinations are Hoppe's effective ones. A cell's framework is the bonds of the cations on Ti's sites, up to 1.3 times each one's mean length. The cell counts as its phase while it keeps most of the ideal framework's bonds, gains few others, and keeps roughly its shape, so it may be tilted, distorted, or rebuilt around a dopant.", "known_errors": ["Against measurements, where the first method is judged by marks that were set beforehand. In these checks alone, a cell with any polar distortion counts as having a 1/ε of 0, since none of the measured crystals is ferroelectric.", "1/ε of titanates and KTaO₃ at room temperature, in r²SCAN+rVV10, PBEsol and the LDA: 5 values are off by a mean 46%, 61% and 32%, or with signs −43%, −61% and −12% (mark 20%). That misses. Scored again afterwards, with each polar cell's own permittivity: 5 values are off by a mean 36%, 42% and 32%, or with signs −33%, −41% and −12%.", "1/ε of rutile, titanates and BaZrO₃ under 50 K, in r²SCAN+rVV10, PBEsol and the LDA: 6 values are off by a mean 32%, 49% and 31%, or with signs −27%, −49% and −2.7% (mark 20%). That misses.", "1/ε between undoped oxides or their axes, in r²SCAN+rVV10, PBEsol and the LDA: 20 changes are off by 23%, 24% and 26% of their mean size (mark 50%); the sign is right in 20, 20 and 20 of 20 (mark 80%). That passes. Scored again afterwards, with each polar cell's own permittivity: 20 changes are off by 24%, 26% and 26% of their mean size; the sign is right in 20, 19 and 20 of 20.", "1/ε with doping or alloying, in rutile, perovskites and MgO, where Al in rutile has only a sign, in r²SCAN+rVV10, PBEsol and the LDA: 7 changes are off by 132%, 122% and 136% of their mean size (mark 50%); the sign is right in 8, 5 and 7 of 10 (mark 80%). That misses. Scored again afterwards, with each polar cell's own permittivity: 7 changes are off by 62%, 72% and 63% of their mean size; the sign is right in 8, 6 and 7 of 10.", "Whether a crystal, alloy or strained film is ferroelectric when cold, in r²SCAN+rVV10, PBEsol and the LDA: it's right in 17, 15 and 17 of 19 (mark 80%). That passes.", "SrTiO₃'s permittivity between ±1 MV/cm at room temperature, from a fit that is probably extrapolated, and which of two directions in rutile a field lowers more, in r²SCAN+rVV10, PBEsol and the LDA: 1 value is off by 39%, 54% and 17%, or with signs 39%, 54% and 17% (mark 30%); the sign is right in 1, 1 and 1 of 1 (mark 100%). That misses.", "Undoped oxides' soft modes at room temperature, in r²SCAN+rVV10, PBEsol and the LDA: 11 values are off by a mean 17%, 27% and 15%, or with signs −14%, −27% and −9% (mark 15%). That misses.", "Undoped oxides' lattice constants at room temperature, in r²SCAN+rVV10, PBEsol and the LDA: 12 values are off by a mean 0.2%, 0.3% and 1.2%, or with signs −0.2%, −0.3% and −1.2% (mark 0.5%). That passes.", "Undoped oxides' optical permittivity, which for the first method is PBEsol's on its structure, in r²SCAN+rVV10, PBEsol and the LDA: 7 values are off by a mean 15%, 16% and 15%, or with signs 15%, 16% and 15% (mark 10%). That misses.", "Undoped oxides' gaps, mostly optical ones, in HSE06, the dielectric-dependent hybrid, r²SCAN+rVV10, PBEsol and the LDA: 18 values are off by a mean 8%, 6%, 29%, 42% and 40%, or with signs −2.6%, 3.0%, −29%, −42% and −40% (mark 10%); 11 changes are off by 38%, 20%, 38%, 48% and 43% of their mean size (mark 50%); the sign is right in 10, 11, 10, 9 and 10 of 11 (mark 80%). That passes.", "A ferroelectric cell's permittivity is that of one frozen domain. So a dopant or strain that makes it more polar can lower it here, and yet raise it at room temperature, by bringing the Curie point nearer. No such permittivity has a check against measurements.", "A finer k-mesh moved a soft mode's force constant by up to 0.1 eV/Å² in rutile, anatase and SrTiO₃, which is about 3% of a permittivity of 100, and 30% of one of 1,000. Equivalent axes can differ by as much. Four cases were repeated whole on finer meshes, which moved their gaps by under 1%.", "In the first 63 repeats in Quantum ESPRESSO, with other potentials, PBEsol's 1/ε differed by a median 3%. Soft crystals differed more: KTaO₃'s permittivity was about 330 here and 2,500 there, and BaO's 109 and 75.", "A doped cell is one arrangement, and not an average over them. So the arrangement, and the cell's shape, can decide the sign of a change, and of a trend with the share.", "The learned potential slightly favours polar forms. Of the first 135 cells that were searched again from another seed, two ended lower, by 1 and 4 meV per formula unit. "], "doubts": ["Some of these results are doubtful; see the notes after them."], "static_permittivity_along_a_b_c": {"r²SCAN+rVV10": [111, 45.3, 45.3], "PBEsol": [110, 52.4, 52.4], "LDA": [87.2, 89.0, 89.0]}, "mean_static_permittivity": {"r²SCAN+rVV10": 67.4, "PBEsol": 71.6, "LDA": 88.4}, "principal_static_permittivities": {"r²SCAN+rVV10": [36.2, 53.2, 113], "PBEsol": [42.2, 61.3, 111], "LDA": [71.0, 91.6, 103]}, "optical_permittivity_along_a_b_c": {"PBEsol on the r²SCAN+rVV10 structure": [5.63, 5.55, 5.55], "PBEsol": [5.65, 5.59, 5.59], "LDA": [5.76, 5.78, 5.78]}, "along a (the most polarisable axis in PBEsol)": {"static_permittivity's_numerical_range": {"r²SCAN+rVV10": [105, 119], "PBEsol": [104, 117], "LDA": [83.6, 91.1]}, "permittivity_between_fields_of_±1_MV_per_cm": {"r²SCAN+rVV10": 98.4, "PBEsol": 99.3, "LDA": 82.2}, "polarisation_gained_in_each_field_uC_per_cm2": {"r²SCAN+rVV10": [11.08, 6.17], "PBEsol": [10.9, 6.5], "LDA": [8.17, 6.21]}, "energy_stored_in_each_field_J_per_cm3": {"r²SCAN+rVV10": [4.88, 2.69], "PBEsol": [4.97, 2.86], "LDA": [4.02, 2.88]}}, "soft_mode_along_a_b_c_per_cm": {"r²SCAN+rVV10": [96, 136, 136], "PBEsol": [95, 129, 129], "LDA": [117, 95, 95]}, "its_share_of_the_ions'_permittivity": {"r²SCAN+rVV10": [0.72, 0.13, 0.13], "PBEsol": [0.23, 0.17, 0.17], "LDA": [0.65, 0.15, 0.15]}, "the_cell's_lowest_and_highest_optical_vibration_per_cm": {"PBEsol": [89, 788]}, "gap_eV": {"r²SCAN+rVV10": 2.53, "PBEsol": 2.14, "LDA": 2.0, "HSE06": 3.61, "dielectric-dependent hybrid": 3.73}, "dielectric-dependent_hybrid's_share_of_exact_exchange": 0.179, "space_group": {"r²SCAN+rVV10": "Cm, with a polar distortion", "PBEsol": "Cm, with a polar distortion", "LDA": "Cm, with a polar distortion"}, "a_b_c_A": {"r²SCAN+rVV10": [4.027, 4.04, 4.04], "PBEsol": [4.015, 4.026, 4.026], "LDA": [3.985, 3.98, 3.98]}, "angles_deg": {"r²SCAN+rVV10": [90.1, 89.9, 90.1], "PBEsol": [90.1, 89.9, 90.1], "LDA": [90.1, 90.0, 90.0]}, "volume_per_formula_unit_A3": {"r²SCAN+rVV10": 65.72, "PBEsol": 65.07, "LDA": 63.13}, "mean_polar_shift_of_Ti_along_a_b_c_A": {"r²SCAN+rVV10": [-0.066, 0.112, -0.112], "PBEsol": [-0.065, 0.108, -0.108], "LDA": [-0.056, 0.077, -0.077]}, "polarisation_of_the_ions'_shifts_by_formal_charges_uC_per_cm2": {"r²SCAN+rVV10": 16.9, "PBEsol": 16.8, "LDA": 12.3}, "mean_angle_at_the_anions_that_join_octahedra_deg": {"r²SCAN+rVV10": 174.1, "PBEsol": 174.2, "LDA": 175.6}, "what_explains_them_in_r²SCAN+rVV10": {"by_element": {"Ba": {"mean_bond_A": 2.85, "shortest_bond_A": 2.743, "coordination": 11.9, "largest_shift_A": 0.13, "mean_PBEsol_born_charge_along_a_b_c_e": [2.78, 2.81, 2.81]}, "Mg": {"mean_bond_A": 2.109, "shortest_bond_A": 2.097, "coordination": 6.0, "largest_shift_A": 0.03, "mean_PBEsol_born_charge_along_a_b_c_e": [2.79, 2.79, 2.79]}, "Nb": {"mean_bond_A": 1.989, "shortest_bond_A": 1.934, "coordination": 5.8, "largest_shift_A": 0.09, "mean_PBEsol_born_charge_along_a_b_c_e": [7.86, 6.72, 6.72]}, "Ti": {"mean_bond_A": 1.947, "shortest_bond_A": 1.838, "coordination": 5.1, "largest_shift_A": 0.21, "mean_PBEsol_born_charge_along_a_b_c_e": [6.0, 6.05, 6.05]}, "O": {"largest_shift_A": 0.13, "mean_PBEsol_born_charge_along_a_b_c_e": [-2.95, -2.87, -2.87]}}, "framework's_bonds": {"ideal": 48, "lost": 0, "new": 0}, "valence_edge": {"over_the_mean_potential_at_the_oxygen_cores_eV": 122.12, "elements'_shares": {"O": 0.98}}, "conduction_edge": {"over_the_mean_potential_at_the_oxygen_cores_eV": 124.64, "elements'_shares": {"Ti": 0.67, "Nb": 0.22, "O": 0.1}}}, "changes": {"from": "perovskite BaTiO₃, stress-free", "1000 over the mean static permittivity": {"r²SCAN+rVV10": -5.7, "PBEsol": -3.9, "LDA": 0.1, "methods_agree_on_the_sign": "too close to tell"}, "the permittivity between fields of ±1 MV/cm along the most polarisable axis": {"r²SCAN+rVV10": 45.0, "PBEsol": 32.9, "LDA": -176.8, "methods_agree_on_the_sign": "no"}, "the gap, in eV": {"r²SCAN+rVV10": -0.22, "PBEsol": -0.18, "LDA": -0.13, "HSE06": -0.26, "dielectric-dependent hybrid": -0.15, "methods_agree_on_the_sign": "yes"}}, "r²SCAN+rVV10_structure": {"cell_A": [[8.055, -0.006, 0.006], [-0.006, 8.079, -0.01], [0.006, -0.01, 8.079]], "fractional_positions": {"Ba": "0.9960 0.0072 0.0018; 0.9946 0.0071 0.4929; 0.9972 0.4983 0.0017; 0.9960 0.4982 0.4928; 0.5009 0.0072 0.0013; 0.5011 0.0073 0.4927; 0.5007 0.4986 0.0014; 0.5009 0.4987 0.4928", "Mg": "0.2499 0.2491 0.2509", "Nb": "0.2479 0.2568 0.7500; 0.2479 0.7500 0.2432", "Ti": "0.2379 0.7585 0.7415; 0.7496 0.2621 0.2379; 0.7472 0.2623 0.7419; 0.7472 0.7581 0.2377; 0.7372 0.7613 0.7387", "O": "0.2508 0.2471 0.9913; 0.9854 0.2470 0.2530; 0.2509 0.9892 0.2531; 0.2509 0.2469 0.5108; 0.0004 0.2475 0.7519; 0.2522 0.9936 0.7511; 0.2525 0.7488 0.0015; 0.0004 0.7481 0.2525; 0.2508 0.5087 0.2529; 0.2522 0.7489 0.5064; 0.0103 0.7470 0.7530; 0.2525 0.4985 0.7512; 0.7503 0.2484 0.0015; 0.5148 0.2469 0.2531; 0.7502 0.9874 0.2518; 0.7502 0.2482 0.5126; 0.5029 0.2477 0.7519; 0.7522 0.9913 0.7535; 0.7525 0.7463 0.0084; 0.5029 0.7481 0.2523; 0.7503 0.4985 0.2516; 0.7522 0.7465 0.5087; 0.5076 0.7468 0.7532; 0.7525 0.4916 0.7537"}}, "notes_on_the_results": {"doubts": ["In r²SCAN+rVV10, PBEsol and the LDA the cell is polar, so its permittivity may be a frozen ferroelectric's, and far from that at room temperature."]}, "run_times": ["a search with the learned potential PET-MAD (40 atoms): 263 s on 16 vCPUs (Intel Xeon).", "a search with the learned potential PET-MAD (40 atoms): 297 s on 32 vCPUs (Intel Xeon).", "PBEsol relaxation in VASP, 8 runs (40 atoms): 404 to 1,253 s each on 32 vCPUs (AMD EPYC, Intel Xeon).", "PBEsol forces on displaced atoms in VASP, 8 runs (40 atoms): 1,668 to 2,468 s each on 32 vCPUs (AMD EPYC).", "r²SCAN+rVV10 relaxation in VASP (40 atoms): 1,605 s on 32 vCPUs (Intel Xeon).", "PBEsol permittivity and Born charges by perturbation theory in VASP, 2 runs (40 atoms): 2,437 to 5,482 s each on 32 vCPUs (Intel Xeon).", "r²SCAN+rVV10 forces on displaced atoms in VASP, 6 runs (40 atoms): 949 to 1,409 s each on 32 vCPUs (AMD EPYC, Intel Xeon).", "r²SCAN+rVV10 relaxation under constant forces in VASP, 4 runs (40 atoms): 978 to 2,149 s each on 32 vCPUs (AMD EPYC).", "r²SCAN+rVV10 levels on a fine mesh in VASP (40 atoms): 1,030 s on 32 vCPUs (Intel Xeon).", "PBEsol relaxation under constant forces in VASP, 2 runs (40 atoms): 627 to 633 s each on 32 vCPUs (AMD EPYC).", "PBEsol levels on a fine mesh in VASP, 2 runs (40 atoms): 529 to 802 s each on 32 vCPUs (AMD EPYC, Intel Xeon).", "LDA relaxation in VASP (40 atoms): 712 s on 32 vCPUs (AMD EPYC).", "LDA forces on displaced atoms in VASP, 4 runs (40 atoms): 255 to 1,466 s each on 32 vCPUs (AMD EPYC).", "LDA permittivity and Born charges by perturbation theory in VASP (40 atoms): 2,086 s on 32 vCPUs (AMD EPYC).", "LDA relaxation under constant forces in VASP, 2 runs (40 atoms): 378 to 512 s each on 32 vCPUs (AMD EPYC).", "LDA levels on a fine mesh in VASP (40 atoms): 610 s on 32 vCPUs (AMD EPYC).", "HSE06 single point in VASP (40 atoms): 1,340 s on 32 vCPUs (AMD EPYC).", "dielectric-dependent hybrid single point in VASP (40 atoms): 773 s on 32 vCPUs (AMD EPYC)."]}